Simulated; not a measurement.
{"formula": "K2Na(O2)4", "space_group": "P-1", "property": "orbital make-up of the electronic states", "method": {"name": "r²SCAN, with Löwdin's projections of the states", "program": "our DFT code", "known_error": "In our tests on 61 crystals, our DFT code and VASP agreed within 0.05 eV on a centre and 1 point on a share nine times in ten, but another choice of orbitals often changes a share by 10 to 60% of itself, and typically moves a centre by 0.1 eV, or by 0.3 for an early metal's d and 0.7 for a metal's p."}, "notes": ["Our DFT code projects the states on free atoms' orbitals, made orthogonal by Löwdin's method, and our own script averages over energy, so counts and shares are approximate.", "A shell's centre is the mean energy of the middle 80% of its filled states, over all its element's atoms, and its marks are the means around their 10% and 90% points. Its count includes its share of the bonds, so a formally empty shell has one too.", "What a shell has below the lowest energy that is counted, as in the 2s bands of N, O and F, is left out, so its count can be short.", "Energies are from the valence-band top, and states are counted down to −12 eV, or −17 for K 3p. A shell may have gaps between its marks, so its centre is a mean and needn't be a level. Weight in a distant band can pull a mark far out, and the centre too.", "The shares of the highest filled and the lowest empty state are means over any states that are degenerate with them. Those within 0.3 eV can differ, since a flatter band nearby can outweigh that state.", "The rest of the states lies in shells that aren't named, such as most elements' outer s, or in no orbital, as between the atoms. Most metals' empty p shells aren't projected on, so their neighbours' counts and shares take in part of that weight.", "The remaining notes are on the crystal's structure and ground state.", "Where the moments lie on non-metals, the gap in r²SCAN can be far narrower than a hybrid functional's.", "r²SCAN can choose the wrong magnetic order, or give one to a crystal that really has none."], "caution": "The crystal's structure or ground state is in some doubt; see the notes after the results.", "structure": {"cell": {"a": 4.492, "b": 4.551, "c": 8.851, "alpha": 76.79, "beta": 75.12, "gamma": 89.31}, "sites": [["K", "2i", 0.3656, 0.3864, 0.2768], ["Na", "1a", 0, 0, 0], ["O", "2i", 0.037, 0.535, 0.9203], ["O", "2i", 0.1953, 0.274, 0.6283], ["O", "2i", 0.1766, 0.0132, 0.6008], ["O", "2i", 0.4593, 0.9691, 0.0803]], "relaxed_in": "r²SCAN", "starting_structure": "a calculated one from the Alexandria database"}, "values": {"filled_shells": {"K 3p": {"electrons_per_atom": 6.0, "centre_eV": -13.47, "lower_mark_eV": -13.6, "upper_mark_eV": -13.3}, "O 2p": {"electrons_per_atom": 4.1, "centre_eV": -5.17, "lower_mark_eV": -8.0, "upper_mark_eV": -0.8}}, "shares_within_0.3_eV_of_the_valence_band_top_percent": {"O 2p": 97, "the rest": 3}, "shares_within_0.3_eV_of_the_conduction_band_bottom_percent": {"O 2p": 97, "the rest": 3}, "shares_of_the_highest_filled_state_percent": {"O 2p": 98, "the rest": 2}, "shares_of_the_lowest_empty_state_percent": {"O 2p": 96, "the rest": 4}, "other_spins_edge_below_the_valence_band_top_eV": 0.6, "other_spins_edge_above_the_conduction_band_bottom_eV": 4.2, "top_and_bottom_have_opposite_spins": false}, "ground_state": {"method": "r²SCAN", "program": "our DFT code", "energy_above_hull_meV_per_atom": 0, "magnetic_order": "ferromagnetic"}, "notes_on_the_results": {"notes": ["The highest energy at which K 3p holds most of the states is −13.13 eV, and the next band begins 4.45 eV above that.", "The remaining notes are on the crystal's structure and ground state.", "The crystal's relaxation moved far from the starting structure."]}, "run_times": {"this_property": ["Our DFT code, r²SCAN single point with density of states (11 atoms, 196 k-points, 1,183-point k-mesh for the density of states, spin-polarised): 49 s on 16 vCPUs (AMD EPYC)."]}}